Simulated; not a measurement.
{"formula": "Nb3VO8", "space_group": "Cm", "property": "surface energy and work function", "of": {"face": "(1 0 0)", "terminations": ["O, with Nb at 0.63 Å beneath it as cut", "O, with Nb at 0.51 Å beneath it as cut"]}, "method": {"name": "r²SCAN on a slab", "program": "dft", "known_error": "In our r²SCAN tests on four faces of Fe and Ni, work functions were 0.25 to 1.0 eV too low, and Fe's mean surface energy matched measurement; other magnets' are untested."}, "notes": ["The slab was started in the crystal's magnetic order, and no other was tried at the face.", "The surface stress is rough: in our test on one face of a metal, it went from 0.8 to 1.9 N/m with the mesh and the thickness.", "The moments are sizes, for each element's outermost atoms, however deep those lie. Each is within a sphere whose radius is about 0.4 of its atom's shortest bond, so a change in that bond at the face changes the value by that alone.", "The cut breaks 7.5 Nb–O (1.85 to 1.97 Å) bonds per nm², for the two new faces together.", "The slab's two sides differ, so its energy and stress are their means, and any pair of numbers is in the order of the terminations.", "The slab's atoms weren't shaken in DFT, so any distortion that orders the orbitals at the face may have been missed. In our tests with a U on six faces whose ions have a choice of orbitals, shaking lowered two surface energies, by 12 and 23%.", "The slab is bare and stoichiometric. A learned potential (PET-OMat) chose its cut and starting positions, from which r²SCAN relaxed it, with its middle held. A reconstruction may have been missed, and no other thickness was tried.", "The remaining notes are on the crystal's structure and ground state.", "Without a U, r²SCAN can turn an insulating oxide or halide with moments into a metal.", "r²SCAN can give a metal moments that are too large, or that the real one lacks, and can choose the wrong order."], "caution": "Some of these results are doubtful; see the notes after them.", "structure": {"cell": {"a": 12.388, "b": 3.977, "c": 6.714, "beta": 106.66}, "sites": [["Nb", "2a", 0, 0, 0], ["Nb", "2a", 0.1054, 0, 0.5891], ["Nb", "2a", 0.7911, 0, 0.5654], ["V", "2a", 0.6946, 0, 0.9879], ["O", "2a", 0.0412, 0, 0.303], ["O", "2a", 0.1533, 0, 0.9262], ["O", "2a", 0.2771, 0, 0.6108], ["O", "2a", 0.5284, 0, 0.9986], ["O", "2a", 0.6327, 0, 0.6405], ["O", "2a", 0.7551, 0, 0.2875], ["O", "2a", 0.8438, 0, 0.9233], ["O", "2a", 0.957, 0, 0.6515]], "relaxed_in": "r²SCAN", "starting_structure": "a calculated one from the Alexandria database", "slab": {"atoms": 24, "thickness_A": 11.9, "surface_cell": {"a": 3.98, "b": 6.71, "gamma": 90.0}}}, "values": {"mean_surface_energy_J_per_m2": 1.09, "work_function_eV": [4.12, 3.83], "mean_tensile_surface_stress_averaged_over_directions_N_per_m": -1.0, "outer_atoms_move_out_from_slab_middle_A": [{"O": -0.36}, {"O": -0.2}], "moment_within_spheres_of_topmost_atoms_μB": [{"V": 1.25}, {"V": 1.67}], "their_moment_within_spheres_in_the_crystal_μB": [{"V": 1.77}, {"V": 1.77}]}, "ground_state": {"method": "r²SCAN", "program": "dft", "energy_above_hull_meV_per_atom": 40, "magnetic_order": "ferromagnetic"}, "notes_on_the_results": {"notes": ["The final run, on a finer mesh than the relaxation's, leaves forces of up to 0.18 eV/Å, so the moves are rough.", "In r²SCAN+U (U = 1 eV on V) the crystal is a metal. Here it's relaxed and cut without the U, which our slabs keep only for closed shells, or for magnets with a clear gap. The slab's d or f electrons may still have settled in other orbitals than the crystal's, which isn't checked directly.", "Another cut of this face gives 1.06 J/m², as the mean of its two sides."]}, "run_times": {"this_property": ["The learned potential PET-OMat, first guess at the structure, which DFT may not use (12 atoms): 11 s on 4 vCPUs (AMD EPYC).", "The learned potential PET-OMat, screening and relaxations of candidate slabs, 3 runs (at most 96 atoms): from 82 s (1 face) to 4.4 min (15 faces) on 16 vCPUs, summing to 8.1 min.", "r²SCAN relaxation in a fixed cell, 4 runs (spin-polarised, cell with vacuum): from 81 s (24 atoms, 60 k-points, 9 steps) to 8.5 min (72 atoms, 18 k-points, 14 steps) on 16 vCPUs (AMD EPYC), summing to 16 min.", "r²SCAN single point, 8 runs (spin-polarised): from 65 s (24 atoms, 126 k-points, cell with vacuum) to 4.0 min (72 atoms, 45 k-points, cell with vacuum) on 16 vCPUs (AMD EPYC), summing to 17 min.", "r²SCAN single point with band energies (72 atoms, 45 k-points, bands at 17 k-points, spin-polarised, cell with vacuum): 5.6 min on 16 vCPUs (AMD EPYC).", "Together these used 12 vCPU-hours.", "These runs were for 4 cuts of its faces together."]}}